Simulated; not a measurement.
{"formula": "RbVO2(SeO4)·3H2O", "space_group": "P2_1", "property": "refractive index and optical absorption", "method": {"name": "r²SCAN by independent particles, moved to HSE06's gap, without excitons, local fields, phonons or spin–orbit coupling", "program": "dft", "known_error": "In our tests on 54 crystals with direct gaps over 1.2 eV, it missed the refractive index measured below the gap by 3% on average, while Abbe numbers were about a quarter too high, and absorption near the edge was often only half the measured."}, "notes": ["The onsets share the error of HSE06's gap. In our tests on 35 oxides of early transition metals to which it gave over 4 eV, HSE06's gap was always wider than the measured one, mostly an edge of absorption, by 1.0 eV on average.", "Coordinates of k are in the reciprocal axes of the conventional cell.", "The remaining notes are on the crystal's structure and ground state.", "In a chromate or an alkali metal's vanadate, the gap in r²SCAN can be too wide, as four were by 15 to 23% in our tests."], "values": {"refractive_index_at_long_wavelengths": 1.69, "electronic_permittivity": 2.86, "refractive_index_at_589_nm": 1.72, "refractive_index_at_589_nm_by_polarisation": {"along a": 1.66, "along b": 1.71, "perpendicular to the ab plane": 1.79}, "birefringence_at_long_wavelengths": 0.116, "birefringence_at_589_nm": 0.125, "abbe_number": 35, "onset_of_direct_absorption_at_1_per_μm_eV": 4.99, "onset_above_band_gap_eV": 0.39, "onset_of_direct_absorption_at_10_per_μm_eV": 5.58, "direct_absorption_at_589_nm_per_μm": 0, "efficiency_of_an_ideal_solar_cell_0.5_μm_thick_by_direct_absorption_percent": 0.0}, "structure": {"cell": {"a": 6.376, "b": 9.924, "c": 6.855, "beta": 108.15}, "sites": [["Rb", "2a", 0.1795, 0.0012, 0.1766], ["V", "2a", 0.1239, 0.3469, 0.3886], ["H", "2a", 0.0258, 0.114, 0.6453], ["H", "2a", 0.1872, 0.6162, 0.2774], ["H", "2a", 0.2771, 0.5522, 0.6913], ["H", "2a", 0.3201, 0.4205, 0.8134], ["H", "2a", 0.3925, 0.6782, 0.0878], ["H", "2a", 0.4739, 0.203, 0.6876], ["Se", "2a", 0.4188, 0.8511, 0.7336], ["O", "2a", 0.047, 0.297, 0.1531], ["O", "2a", 0.066, 0.5594, 0.294], ["O", "2a", 0.1655, 0.8778, 0.5705], ["O", "2a", 0.1863, 0.2073, 0.5236], ["O", "2a", 0.2191, 0.4607, 0.6898], ["O", "2a", 0.3773, 0.7112, 0.2157], ["O", "2a", 0.4313, 0.401, 0.415], ["O", "2a", 0.4525, 0.6916, 0.7909], ["O", "2a", 0.4686, 0.9469, 0.9338]], "relaxed_in": "r²SCAN", "starting_structure": "a calculated one from the Materials Project"}, "ground_state": {"method": "r²SCAN", "program": "dft", "energy_above_hull_meV_per_atom": 1, "magnetic_order": "none"}, "notes_on_the_results": {"notes": ["Every transition is moved up by 1.36 eV, which makes the least direct gap 4.62 eV, as in HSE06. That is also its band gap, to within 0.02 eV.", "The transition across r²SCAN's least direct gap, at the zone-boundary point k = (0.5, 0, 0), is forbidden or nearly so: its Kane energy 2|p|²/m is under 0.01 eV. The first transition at that point whose mean Kane energy is 1 eV or more lies 1.16 eV higher.", "Direct absorption that is under 1 per μm, but can still matter in a thick piece, begins at the least direct gap of 4.62 eV.", "The polarisations' onsets lie close together: their spread, from where one reaches 1 per μm to where all do, is 0.06 eV.", "Up to 12 eV, the mean ε₂, smoothed, has 5 peaks, of which the lowest in energy and the most prominent are 3.3 at 5.7 eV, 2.1 at 6.4 eV, 2.4 at 8.2 eV and 3.1 at 9.6 eV."]}, "run_times": {"this_property": ["HSE06 single point with band energies (36 atoms, 12 k-points, bands at 6 k-points): 47 s on 16 vCPUs (AMD EPYC).", "r²SCAN single point with independent-particle optics, 2 runs (36 atoms, 48 k-points): 28 s (1 k-point for the optics, 63 empty bands) and 3.9 min (105 empty bands) on 16 vCPUs (AMD EPYC).", "Together these used 82 vCPU-minutes."]}}